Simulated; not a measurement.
{"formula": "C15H11NO2S", "space_group": "P-1", "property": "spin–orbit splittings at the band edges", "method": {"name": "r²SCAN with spin–orbit coupling", "program": "dft", "known_error": "In our tests on 11 semiconductors with no atom heavier than tellurium, r²SCAN's split-off energies were typically 5% under the measured ones (in Carrier and Wei, arXiv:cond-mat/0403409), while its gaps are usually too narrow, and its spin splittings have had only one test against measurement (Sakano et al., arXiv:1205.3005)."}, "notes": ["The bands, and so the gap, were made self-consistent with spin–orbit coupling, with no atom moved.", "The crystal has an inversion, which with time reversal keeps every level twofold, so no band's spins are split.", "Coordinates of k are in the reciprocal axes of the conventional cell.", "The remaining notes are on the crystal's structure and ground state.", "In a crystal of molecules, the gap in r²SCAN+rVV10 was typically 35 to 45% narrower than by G₀W₀ in our tests."], "values": {"r²SCAN_gap_without_the_coupling_eV": 2.57, "r²SCAN_gap_with_the_coupling_eV": 2.57, "valence_top_at": "Γ", "conduction_bottom_at": "near k = (−0.48, 0.52, 0.44)", "valence_spin_splitting_meV": 0, "valence_spin_splitting_coefficient_α_eV_Å": 0, "conduction_spin_splitting_meV": 0, "conduction_spin_splitting_coefficient_α_eV_Å": 0}, "structure": {"cell": {"a": 6.931, "b": 8.091, "c": 11.463, "alpha": 103.42, "beta": 100.42, "gamma": 99.89}, "sites": [["C", "2i", 0.0584, 0.2834, 0.4919], ["C", "2i", 0.0773, 0.0847, 0.2631], ["C", "2i", 0.0911, 0.9528, 0.6897], ["C", "2i", 0.1035, 0.8544, 0.5749], ["C", "2i", 0.1402, 0.5975, 0.8412], ["C", "2i", 0.1427, 0.4389, 0.8695], ["C", "2i", 0.2266, 0.3241, 0.4456], ["C", "2i", 0.2359, 0.2251, 0.3304], ["C", "2i", 0.2271, 0.7559, 0.9299], ["C", "2i", 0.2348, 0.4462, 0.9887], ["C", "2i", 0.2643, 0.3032, 0.0452], ["C", "2i", 0.2836, 0.8971, 0.5236], ["C", "2i", 0.3186, 0.762, 0.0502], ["C", "2i", 0.3205, 0.6045, 0.0773], ["C", "2i", 0.4058, 0.5686, 0.1946], ["H", "2i", 0.0527, 0.361, 0.5817], ["H", "2i", 0.0834, 0.0088, 0.1731], ["H", "2i", 0.0706, 0.5995, 0.7489], ["H", "2i", 0.076, 0.3151, 0.8012], ["H", "2i", 0.2161, 0.06, 0.7429], ["H", "2i", 0.223, 0.8766, 0.9056], ["H", "2i", 0.2453, 0.9529, 0.4465], ["H", "2i", 0.3499, 0.4315, 0.4996], ["H", "2i", 0.3379, 0.7808, 0.4877], ["H", "2i", 0.4053, 0.993, 0.5926], ["H", "2i", 0.3855, 0.8859, 0.1186], ["O", "2i", 0.2126, 0.1477, 0.9995], ["O", "2i", 0.4897, 0.67, 0.2932], ["N", "2i", 0.3689, 0.3846, 0.1687], ["S", "2i", 0.4515, 0.2745, 0.2709]], "relaxed_in": "r²SCAN+rVV10", "starting_structure": "a measured one from the Crystallography Open Database"}, "ground_state": {"method": "r²SCAN+rVV10", "program": "dft", "energy_above_hull_meV_per_atom": 209, "magnetic_order": "none"}, "notes_on_the_results": {"notes": ["Without the coupling, neither edge is a threefold level that lies clear of the other bands, so no split-off energy is given.", "The remaining notes are on the crystal's structure and ground state.", "Its volume ends 7% smaller than in the measured structure from which it began. The calculation leaves out thermal and zero-point expansion."]}, "run_times": {"this_property": ["r²SCAN single point, 2 runs (60 atoms): 5 s (16 k-points) and 25 s (72 k-points) on 16 vCPUs.", "r²SCAN single point with band energies, 2 runs (60 atoms, 16 k-points): 30 s (bands at 53 k-points) and 43 s (bands at 109 k-points) on 16 vCPUs (Intel Xeon).", "r²SCAN+SOC single point with band energies (60 atoms, 16 k-points, with a search for the band edges over many further k-points): 59 s on 16 vCPUs (AMD EPYC).", "Together these used 43 vCPU-minutes."]}}